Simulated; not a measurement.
{"formula": "C3H12Ga2N2Se7", "space_group": "P2_1", "property": "band gap under pressure", "method": {"name": "r²SCAN+rVV10, from cells of slightly less and more volume with the shape and atoms relaxed, at 0 K", "program": "dft", "known_error": "In our tests of r²SCAN on nine mostly stiff crystals without moments, the gap's dE/d ln V was on average 1.0 eV from the measured one and its dE/dP 7 meV per GPa, though a soft crystal's error per GPa can be many times that."}, "notes": ["Its molecules, chains or layers are only weakly bound to one another, so the modulus, and any slope per GPa, is rough.", "The remaining notes are on the crystal's structure and ground state.", "The gap in r²SCAN+rVV10 is typically 20 to 30% too narrow, by our tests."], "caution": "The crystal's structure or ground state is in some doubt; see the notes after the results.", "structure": {"cell": {"a": 7.392, "b": 12.582, "c": 8.07, "beta": 91.67}, "sites": [["N", "2a", 0.013, 0, 0.3837], ["N", "2a", 0.3273, 0.718, 0.938], ["H", "2a", -0.0187, 0.072, 0.4352], ["H", "2a", 0.074, 0.4445, 0.5686], ["H", "2a", 0.021, 0.9202, 0.1581], ["H", "2a", 0.0461, 0.7072, 0.9133], ["H", "2a", 0.129, 0.046, 0.1621], ["H", "2a", 0.1721, 0.5314, 0.003], ["H", "2a", 0.1434, 0.9807, 0.4268], ["H", "2a", 0.1637, 0.6986, 0.725], ["H", "2a", 0.2813, 0.5179, 0.8129], ["H", "2a", 0.3294, 0.7001, 0.0638], ["H", "2a", 0.3305, 0.8, 0.9261], ["H", "2a", 0.4451, 0.6912, 0.8867], ["Ga", "2a", 0.3989, 0.4973, 0.3286], ["Ga", "2a", 0.4692, 0.2707, 0.5888], ["C", "2a", 0.0091, 0.0024, 0.1988], ["C", "2a", 0.1629, 0.5522, 0.8716], ["C", "2a", 0.1632, 0.6723, 0.8542], ["Se", "2a", 0.1529, 0.3741, 0.2803], ["Se", "2a", 0.1668, 0.0871, 0.7918], ["Se", "2a", 0.2662, 0.2638, 0.8188], ["Se", "2a", 0.2601, 0.6698, 0.3506], ["Se", "2a", 0.3173, 0.2149, 0.3336], ["Se", "2a", 0.4085, 0.9868, 0.9092], ["Se", "2a", 0.4522, 0.9551, 0.4145]], "relaxed_in": "r²SCAN+rVV10", "starting_structure": "a measured one from the Crystallography Open Database"}, "values": {"gap_slope_with_pressure_meV_per_GPa": -61.3, "gap_slope_with_log_volume_eV": 1.08, "least_direct_gap_slope_with_log_volume_eV": 1.08, "hydrostatic_bulk_modulus_GPa": 17.6}, "ground_state": {"method": "r²SCAN+rVV10", "program": "dft", "energy_above_hull_meV_per_atom": 16, "band_gap_eV": 1.86, "magnetic_order": "none"}, "notes_on_the_results": {"notes": ["With 2% less and more volume (steps of 0.02 in ln V), and the shape and atoms relaxed, the pressure changes by +0.37 and −0.33 GPa, which is a bulk modulus of 17.6 GPa. Each 1% of volume changes a by 0.43%, b by 0.28% and c by 0.29%, and the angles too.", "The r²SCAN+rVV10 gap changes by −22 meV when squeezed and by +21 meV when stretched, so dE/d ln V is 1.08 eV and dE/dP is −61.3 meV per GPa.", "The gap stays direct, so the least direct gap has nearly the same slope.", "The remaining notes are on the crystal's structure and ground state.", "The crystal's relaxation moved far from the starting structure."]}, "run_times": {"this_property": ["r²SCAN+rVV10 relaxation in a fixed cell, 7 runs (52 atoms, 60 k-points): from 66 s (4 steps) to 4.4 min (8 steps) on 16 vCPUs, summing to 15 min.", "r²SCAN+rVV10 single point with band energies, 3 runs (52 atoms): from 52 s (12 k-points, bands at 22 k-points) to 94 s (16 k-points, bands at 40 k-points) on 16 vCPUs (Intel Xeon), summing to 3.8 min.", "Together these used 5.0 vCPU-hours."]}}